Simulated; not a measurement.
{"step": "SiFN(CH3)2* → SiN(CH3)2* + F*", "face": "tetragonal WSi₂(112)", "about": "Part of a network of reactions for the thermal atomic layer deposition of WSi2 on itself. The slab was cut from the crystal at rev-vdW-DF2's lattice (a = 3.226, c = 7.858 Å), and is 8.4 Å thick, with its lowest 57% of atoms held and Si outermost. In rev-vdW-DF2 it had the lowest surface energy of 19 endings of 9 low-index faces that aren't polar, each in its smallest cell, at chemical potentials midway between those of the film's equilibria with its two neighbouring solids. In rev-vdW-DF2's tests of this slab with Cl, CO and an adatom, a finer k-mesh than the energies' moved an energy of adsorption by up to 0.005 eV (0.3%), a wider cell (where the site was the same) by 0.04 eV (2.4%), and more held layers by 0.09 eV (5.5%), where the percentages are of those energies' mean size. Its outer atoms shift off their symmetric places, in patterns that lie within 0.02 eV a cell of one another. The film is taken to be this form of the crystal, though it may grow in another, or be amorphous.", "method": "Plane-wave PAW DFT in our DFT code. rev-vdW-DF2 made the structures and vibrations, from starts that learned potentials proposed, and r²SCAN+rVV10, optB88-vdW and RPBE are single points on those structures. optB88-vdW is close kin to rev-vdW-DF2, so their agreement shows little, and RPBE has no dispersion, so it binds large fragments too weakly. A star marks what is adsorbed. Each fragment is alone in its cell on a clean face, where a film that grows is crowded and rough. Energies are electronic, with no zero-point energy unless they say so. The slab is W24Si60, with its lowest 48 atoms held, in a cell of 1.24 nm² by 27.5 Å, with a dipole correction. Its k-mesh is 2×2 shifted for structures and 3×3 for energies, which are extrapolated from a Gaussian smearing of 0.2 eV. Each energy had a search for lower electronic states. rev-vdW-DF2's also tested for a magnet, and the other methods have spin only where it found one. Wavenumbers are with the slab held still, so by the reduced mass the stretch of a bond to one of its atoms is too low, by up to about half where that atom is much the lighter. Reactants and products are each at their lowest found, and apart, from runs that aren't among those timed here. Atoms count as bonded within 1.22 times the sum of their covalent radii plus 0.1 Å, and hollows of different stacking aren't told apart.", "search": "The learned potential PET-MAD began 18 scans and 40 guesses with the bonds half made, and refined the lowest, which it also tried at 24 other places. Another learned potential climbed from 32 copies of the lowest tops. DFT tried 3 of the lowest paths, and a lower one may exist. Moves between sites and conformers are taken to be faster than the step. One calculator jumped between all these structures, which is the likely cause of any warning on its trajectory's energy.", "known_errors": ["Against 15 barriers of small molecules on Ru, Rh, Ir and NiAl, derived from measurements (three are those of functionals that match molecular beams, one of them RPBE), the mean absolute error was 0.41 eV (46% of the mean size) in rev-vdW-DF2, 0.50 (55%) in r²SCAN+rVV10, 0.35 (39%) in optB88-vdW and 0.16 (18%) in RPBE. On average rev-vdW-DF2 put the 7 from the gas 0.56 eV (77%) too low, the 5 splittings on the surface 0.29 eV (31%) too low and the 3 recombinations 0.28 eV (22%) too high. In rev-vdW-DF2, 29 differences between them of over 0.2 eV (0.87 on average) were 58% off, and 86% had the right sign. So rev-vdW-DF2 missed our pass mark (0.2 eV and 25%, with differences under 50% off and 85% right in sign). RPBE met it. Trends between faces are barely tested. No measured case had a halogen, a precursor or a large ligand, or was on Mo or a silicide.", "A random 162 steps were searched again on PET-MAD alone, about three times as hard and from another seed. In rev-vdW-DF2 its top was over 0.1 eV lower (about 14% of a typical barrier) in 24, and that much higher in 11. Only 10 of the lower ones were converged saddles that lead to the products, and those were at most 0.5 eV lower.", "As a test of the program alone, VASP made r²SCAN+rVV10 single points on the same structures for 1099 steps of smaller fragments without spin. Its barriers differed from our DFT code's by a mean 0.004 eV (0.6% of their mean size), and by at most 0.03."], "outcome": "The top is a saddle that was converged on DFT's forces, with a negative curvature along its mode. DFT relaxations from its two sides gave the structures before and after it. Those could stop at 0.05 eV/Å, so either may be a shelf and no true minimum.", "top_above_the_reactants_eV": {"rev-vdW-DF2": 0.86, "r²SCAN+rVV10": 0.97, "optB88-vdW": 0.83, "RPBE": 0.71, "range": "0.26 eV, 31% of their mean size (0.14 eV without RPBE)"}, "reaction_energy_eV": {"rev-vdW-DF2": -0.18, "r²SCAN+rVV10": -0.12, "optB88-vdW": -0.17, "RPBE": -0.25, "range": "0.13 eV, 72% of their mean size (0.06 eV without RPBE)", "signs": "agree"}, "rates": {"about": "By transition-state theory, at kT/h over the highest in free energy of the top and the two sides, with no tunnelling, diffusion or count of equivalent paths. Where two fragments meet, a constant is per site, and is to be multiplied by both coverages. The adsorbate's atoms vibrate harmonically on a rigid slab, with imaginary modes and those under 50 cm⁻¹ raised to that, which understates the entropy of what is loosely bound.", "°C": [200, 300, 400], "forward": {"rev-vdW-DF2_zero_point_change_to_the_top_eV": -0.06, "rev-vdW-DF2_prefactor_over_the_top_at_300_°C_per_s": "3.8e+13", "log10_rate_constant_per_s": {"rev-vdW-DF2": [5.0, 6.5, 7.6], "r²SCAN+rVV10": [3.8, 5.6, 6.8], "optB88-vdW": [5.3, 6.8, 7.8], "RPBE": [6.6, 7.8, 8.7], "range": [2.8, 2.2, 1.9], "range_without_RPBE": [1.5, 1.2, 1.0]}}, "backward": {"rev-vdW-DF2_zero_point_change_to_the_top_eV": -0.02, "rev-vdW-DF2_prefactor_over_the_top_at_300_°C_per_s": "1.5e+13", "log10_rate_constant_per_s": {"rev-vdW-DF2": [2.2, 4.2, 5.5], "r²SCAN+rVV10": [1.7, 3.8, 5.2], "optB88-vdW": [2.7, 4.5, 5.8], "RPBE": [3.1, 4.9, 6.1], "range": [1.4, 1.1, 0.9], "range_without_RPBE": [1.0, 0.7, 0.6]}}}, "in_rev-vdW-DF2": {"apart": {"SiFN(CH3)2*": "N to 1 Si; Si to 2 Si and 1 W", "SiN(CH3)2*": "N to 1 Si; Si to 3 Si and 1 W", "F*": "F to 1 Si"}, "along_the_path": {"before": {"eV_against_the_top_on_the_structures_mesh": -0.67, "parting_Si10–F11_Å": 1.63, "bonded": "N to 1 Si; Si to 2 Si and 1 W"}, "top": {"eV_against_the_top_on_the_structures_mesh": 0.0, "parting_Si10–F11_Å": 1.86, "bonded": "Si to 3 Si and 1 W; F to 1 Si"}, "after": {"eV_against_the_top_on_the_structures_mesh": -1.08, "parting_Si10–F11_Å": 3.34, "bonded": "Si to 2 Si and 1 W; F to 1 Si"}}, "at_the_top": {"bonds_to_the_slab_Å": {"Si10–Si(s)": [2.42, 2.76, 2.9], "Si10–W(s)": [2.49], "F11–Si(s)": [2.07]}, "own_bonds_Å": {"C1–N5": 1.46, "N5–C6": 1.46, "N5–Si10": 1.72, "Si10–F11": 1.86}, "bader_charge_e": -0.23, "bader_charges_e": {"C1": 0.34, "N5": -1.45, "C6": 0.34, "Si10": 1.34, "F11": -0.87}, "work_function_eV": {"clean": 4.63, "with_it": 4.2}, "d_band_centre_of_the_bonded_atoms_when_clean_eV": -0.31, "largest_move_of_a_slab_atom_Å": 0.39, "wavenumbers_cm-1": "153i 58 73 87 130 161 179 204 227 258 284 341 392 438 671 974 1049 1077 1121 1153 1267 1393 1417 1419 1430 1441 1462 2869 2895 2926 2940 3011 3034", "structure_Å": "C1 0.00 0.00 3.03; H2 0.06 -0.16 4.12; H3 -0.71 0.83 2.84; H4 -0.40 -0.91 2.57; N5 1.32 0.33 2.49; C6 1.86 1.56 3.03; H7 1.24 2.43 2.74; H8 1.89 1.52 4.14; H9 2.88 1.74 2.66; Si10 2.09 -0.55 1.24; F11 1.49 -2.22 1.81; W(s) 2.07 -0.99 -1.21; Si(s) 1.25 1.38 -0.54; Si(s) 0.87 -2.83 -0.07; Si(s) 4.11 0.37 0.27"}}, "run_times": ["a search for a fragment's poses with the learned potential PET-MAD (95 atoms): 607 s on 16 vCPUs (AMD EPYC).", "a search for a step's saddles with the learned potential PET-MAD (95 atoms): 876 s on 16 vCPUs (Intel Xeon).", "rev-vdW-DF2 search for a saddle and its ends in our DFT code, with the learned potential PET-MAD choosing the steps, 2 runs (95 atoms): 559 to 2,267 s each on 16 vCPUs (AMD EPYC, Intel Xeon).", "rev-vdW-DF2 relaxation of a slab in our DFT code (84 atoms): 26 s on 16 vCPUs (AMD EPYC).", "rev-vdW-DF2 single point on a slab in our DFT code, with a search for lower electronic states, 3 runs (84 to 95 atoms): 15 to 389 s each on 16 vCPUs (AMD EPYC, Intel Xeon).", "r²SCAN+rVV10 single point on a slab in our DFT code, with a search for lower electronic states, 2 runs (84 to 95 atoms): 90 to 129 s each on 16 vCPUs (AMD EPYC).", "optB88-vdW single point on a slab in our DFT code, with a search for lower electronic states, 2 runs (84 to 95 atoms): 30 to 97 s each on 16 vCPUs (AMD EPYC, Intel Xeon).", "RPBE single point on a slab in our DFT code, with a search for lower electronic states, 2 runs (84 to 95 atoms): 39 to 110 s each on 16 vCPUs (Intel Xeon).", "searches for saddles and their ends with a learned potential, and not DFT (95 atoms): 8 s on one shared H100.", "rev-vdW-DF2 force constants of an adsorbate by finite differences in our DFT code, 2 runs (95 atoms): 489 to 660 s each on 16 vCPUs (AMD EPYC, Intel Xeon)."]}